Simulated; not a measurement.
{"formula": "In3CrF6", "space_group": "R-3", "property": "lattice thermal conductivity", "of": {"temperature_K": 600}, "method": {"name": "the phonons' Boltzmann equation with three-phonon, four-phonon and isotope scattering but none by spins, and wave-like tunnelling between branches, on forces from r²SCAN+U", "program": "The DFT code, phono3py 4.13 and FourPhonon 1.3, with our own scripts for the force constants", "known_error": "In our tests near 300 K, some in PBEsol, crystals that were too anharmonic for this method or had imaginary modes came out at 0.3 to 4 times the measured value."}, "notes": ["The crystal is taken as perfectly ordered, and any mixing of its elements on one kind of site, as in a solid solution, would usually lower the conductivity, and greatly if their masses differ widely.", "The forces are those of the ferromagnetic state that was calculated, at 0 K. Heat that the spins carry is left out, and so is their scattering of phonons. That scattering would lower the lattice's part, above all where the spins are disordered. In our test at 300 K, MnF₂, MnO and MnTe, and NiO and Fe₂O₃ with a U, came out at 0.7 to 1.4 times their measured conductivities, but Cr₂O₃ at 3.4 times.", "Wavevectors q are in the reciprocal axes of the conventional cell.", "The remaining notes are on the crystal's structure and ground state.", "In our tests on five chlorides and bromides, the gap in r²SCAN with a U was up to 1.5 eV too narrow. We have tested no fluoride, whose gap may be several eV too narrow.", "r²SCAN+U can choose the wrong magnetic order, or give one to a crystal that really has none."], "caution": "Some of these results are doubtful; see the notes after them.", "values": {"conductivity_W_per_m_K": null}, "structure": {"cell": {"a": 8.914, "c": 14.353}, "sites": [["In", "18f", 0.0294, 0.2395, 0.2502], ["Cr", "3a", 0, 0, 0], ["Cr", "3b", 0, 0, 0.5], ["F", "18f", 0.0898, 0.2071, 0.5738], ["F", "18f", 0.0991, 0.8951, 0.9223]], "relaxed_in": "r²SCAN+U (U = 1 eV on Cr)", "starting_structure": "a calculated one from the Alexandria database"}, "ground_state": {"method": "r²SCAN+U", "program": "dft", "energy_above_hull_meV_per_atom": 20, "magnetic_order": "ferromagnetic", "kind_of_order_is_decided_in_this_method": false}, "notes_on_the_results": {"notes": ["The conductivity isn't settled, since in displacements as large as thermal motion's at 600 K the cubic forces are 32.1% of the harmonic ones, and we trust force constants of the lattice at rest only up to 30%. The fitted force constants give no imaginary phonon.", "Its phonons' widths are on average 54.6% of their frequencies, counting none as over 100%, where we trust this perturbation theory only up to 8%. Without four-phonon scattering, whose calculated rates are unsure once they are so high, the mean width would be 28.4%. The solution itself came to 0.53 W/(m K), as a mean over directions. That and the figures below may be far off, and count as no values. In our tests, crystals that were too anharmonic mostly came out at 0.4 to 0.9 times their measured conductivities, but CuI at 4 times. The force constants were fitted to the forces in 70 randomly displaced supercells, with Born charges found by perturbation theory with PBEsol+U, on the crystal as relaxed in that, with a U of 2.8 eV on Cr.", "By direction, the solution came to 0.54 W/(m K) in the plane of a and b, and 0.51 along c.", "The heat capacity is 2.44 MJ/(m³ K). In displacements as large as classical thermal motion's, the cubic forces are 32% of the harmonic ones. The strongest bonds set that figure, which says little of a loosely held atom. Over all the modes, most of which carry little heat, the phonons' widths are on average 54.6% of their frequencies, and would be 28.4% without four-phonon scattering. Four-phonon collisions make 55% of the scattering of those that carry the heat.", "Half of the heat is carried by phonons below 84 cm⁻¹, and nine tenths below 393, in a spectrum that reaches 513 and whose widest gap runs from 309 to 390. Half is carried by free paths of over 0.07 nm, in modes that hold 9.5% of the heat capacity. Half is carried by phonons that are faster than 0.76 km/s, and half by those that live longer than 0.10 ps. These medians follow whichever modes still carry the heat, so more scattering can raise them.", "By frequency, in steps of 50 cm⁻¹ from zero, the shares of the heat are 34, 21, 9, 2, 12, 11, 1, 1, 0 and 6%, with 3% above 500. By branch, counted from the lowest at each wavevector, the first 6 carry 6, 8, 10, 2, 1 and 1%, and the other 54 together 72%.", "These are the 8 modes with the largest shares of the heat on this mesh of 441 wavevectors, each with its number of equivalent wavevectors, its frequency, speed and lifetime, and their joint share: branch 3 at q = (1/7, 0, 0), ×6, 18 cm⁻¹, 2.6 km/s, 0.59 ps, 6.0%; branch 2 at q = (1/7, 0, 0), ×6, 11 cm⁻¹, 1.8 km/s, 0.69 ps, 3.2%; branch 1 at q = (0, 1/7, 1/3), ×6, 12 cm⁻¹, 1.9 km/s, 0.18 ps, 1.0%; branch 2 at q = (0, 1/7, 1/3), ×6, 15 cm⁻¹, 1.6 km/s, 0.23 ps, 1.0%; branch 1 at q = (1/7, 0, 1/3), ×6, 10 cm⁻¹, 1.9 km/s, 0.16 ps, 0.9%; branch 1 at q = (1/7, 0, 0), ×6, 3 cm⁻¹, 0.81 km/s, 0.91 ps, 0.9%; branch 3 at q = (0, 0, 1/3), ×2, 21 cm⁻¹, 2.5 km/s, 0.19 ps, 0.8%; branch 2 at q = (1/7, 1/7, 0), ×6, 18 cm⁻¹, 1.4 km/s, 0.32 ps, 0.8%. The modes nearest Γ also stand for the longer waves that the mesh misses, so their shares, and those of the lowest frequencies, depend on the mesh. The four-phonon rates are sampled at random, so the lifetime and share of a mode that is scattered mostly that way can be far off.", "It would be 7% higher without four-phonon scattering, the same with one isotope of each element, and the same by relaxation times, which treat every collision as resisting the flow. Tunnelling between modes gives 97% of it, or 0.51 W/(m K), which is left out of the shares of the heat above. In grains of 100 nm, whose walls scatter every phonon, it is 0.53 W/(m K), or 100% as much. That includes 0.51 W/(m K) of tunnelling, which was calculated again with the walls' scattering added to the modes' widths. Of the heat in those grains, tunnelling aside, half is carried below 84 cm⁻¹ and nine tenths below 393, and the lowest three branches carry 23%. With tunnelling, the conductivity within such a grain is 0.54 W/(m K) along a, 0.54 along b and 0.51 along c. Tunnelling isn't calculated again for the mean values without four-phonon scattering and with one isotope of each element, but is held at 0.51 W/(m K).", "By the fitted force constants, the lowest optical mode at Γ is 29 cm⁻¹, moving the atoms mostly along c, with 98% of its kinetic energy on In; and the lowest mode of the waves that double the cell, at q = (1/2, 0, 1/2), is 17 cm⁻¹, moving the atoms mostly along c, with 91% of its kinetic energy on In. Under 40 cm⁻¹ the fit can be off by tens of cm⁻¹, and can hide a weak instability. A mode can be low because its atoms are heavy, so these shares needn't show which atom is held most loosely.", "At 600 K its phonons are strongly damped. Heat then also shifts their frequencies, which is left out, and can change the value by a third or more.", "A separate calculation of its harmonic spectrum, by frozen waves, found no imaginary mode at its own wavevectors.", "The remaining notes are on the crystal's structure and ground state.", "The magnetic order is undecided, since the lowest states are too close to rank with confidence.", "The gap depends on the order: in r²SCAN+U and on the same k-points, another state, with opposed spins and no net moment, has a gap that is 0.18 eV wider."]}, "run_times": {"this_property": ["Drawing of randomly displaced supercells: 3 s on 4 vCPUs (AMD EPYC).", "r²SCAN+U single point, 74 runs (spin-polarised): from 17 s (60 atoms, 6 k-points) to 98 s (100 atoms, 12 k-points) on 16 vCPUs (AMD EPYC), summing to 51 min.", "PBEsol+U single point (20 atoms, 32 k-points, spin-polarised): 13 s on 4 vCPUs (AMD EPYC).", "PBEsol+U relaxation, 2 runs (20 atoms, spin-polarised): 12 s (32 k-points, 8 steps) and 15 s (162 k-points, 2 steps) on 16 vCPUs (AMD EPYC).", "PBEsol+U single point with band energies, 3 runs (20 atoms, 162 k-points, spin-polarised): from 13 s (bands at 15 k-points) to 18 s (bands at 52 k-points) on 16 vCPUs (AMD EPYC), summing to 46 s.", "PBEsol+U DFPT permittivity and Born charges with their ground state (20 atoms, 81 k-points, further k-points of its own for the field's response, spin-polarised): 71 s on 16 vCPUs (AMD EPYC).", "phono3py and FourPhonon, phonon Boltzmann transport with three-phonon scattering and randomly sampled four-phonon processes, after a fit of force constants to given forces (20 atoms, 441 three-phonon q-points): 7.1 min on 16 vCPUs (AMD EPYC).", "Together these used 16 vCPU-hours."]}}